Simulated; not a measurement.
{"formula": "C4H12Br4PtS2", "space_group": "P2_1/c", "property": "refractive index and optical absorption", "method": {"name": "r²SCAN+rVV10 by independent particles, moved to HSE06's gap, without excitons, local fields, phonons or spin–orbit coupling", "program": "dft", "known_error": "In our tests on three crystals of molecules or rare-gas atoms the refractive index was 6 to 9% too high, partly because their relaxed cells are denser than the measured ones."}, "notes": ["If p, d or f levels of Pt form a band edge, spin–orbit coupling mixes them, which can brighten a weak or forbidden transition, though not one that parity forbids, and can shrink the spread between polarisations.", "The onsets rest on HSE06's gap, which is too narrow in such crystals, and leave out excitons, which lower a real edge and so take back much of that error, or reverse it. In our two tests, that gap lay 0.3 and 0.4 eV above the measured edge of absorption.", "Coordinates of k are in the reciprocal axes of the conventional cell."], "caution": "Some of these results are doubtful; see the notes after them.", "structure": {"cell": {"a": 7.199, "b": 7.057, "c": 13.12, "beta": 111.14}, "sites": [["Pt", "2a", 0, 0, 0], ["C", "4e", 0.2721, 0.2225, 0.3938], ["C", "4e", 0.298, 0.1147, 0.5975], ["H", "4e", 0.1814, 0.2211, 0.8143], ["H", "4e", 0.2292, 0.1104, 0.6589], ["H", "4e", 0.3196, 0.0793, 0.3834], ["H", "4e", 0.3351, 0.5293, 0.0812], ["H", "4e", 0.3984, 0.1858, 0.9351], ["H", "4e", 0.4273, 0.2076, 0.6226], ["S", "4e", 0.1148, 0.1967, 0.472], ["Br", "4e", 0.1522, 0.6784, 0.385], ["Br", "4e", 0.2957, 0.5764, 0.6649]], "relaxed_in": "r²SCAN+rVV10", "starting_structure": "a measured one from the Crystallography Open Database"}, "values": {"refractive_index_at_long_wavelengths": 2.04, "electronic_permittivity": 4.18, "refractive_index_at_589_nm": 2.18, "refractive_index_at_589_nm_by_polarisation": {"at 33° from a": 2.12, "along b": 2.17, "at 12° from c": 2.24}, "birefringence_at_long_wavelengths": 0.073, "birefringence_at_589_nm": 0.122, "abbe_number": 8.2, "onset_of_direct_absorption_at_1_per_μm_eV": 2.94, "onset_above_band_gap_eV": 0.15, "onset_of_direct_absorption_at_10_per_μm_eV": 3.08, "direct_absorption_at_589_nm_per_μm": 0, "efficiency_of_an_ideal_solar_cell_0.5_μm_thick_by_direct_absorption_percent": 5.1}, "ground_state": {"method": "r²SCAN+rVV10", "program": "dft", "energy_above_hull_meV_per_atom": 0, "magnetic_order": "none"}, "notes_on_the_results": {"notes": ["Every transition is moved up by 0.86 eV, which makes the least direct gap 2.85 eV, as in HSE06. The band gap in HSE06 is 2.79 eV, and without phonons nothing is absorbed between the two.", "The transition across r²SCAN+rVV10's least direct gap, at the zone-boundary point k = (0.5, 0, 0), is forbidden or nearly so: its Kane energy 2|p|²/m is under 0.01 eV. The first transition at that point whose mean Kane energy is 1 eV or more lies 0.95 eV higher.", "Some polarisation reaches 1 per μm at 2.93 eV, and at 3.10 eV all of them do, a spread of 0.17 eV. The first polarisation lies at 22° from c and the last at 46° from a, 87° apart.", "Up to 10 eV, the mean ε₂, smoothed by 0.1 eV, has peaks of 5.0 at 3.6 eV, 6.3 at 5.2 eV and 1.5 at 6.9 eV.", "Sunlight (AM1.5G) offers 3.2 mA/cm² above the band gap of 2.79 eV, of which a film 500 nm thick on a mirror, with no reflection at its front, absorbs 2.2 by direct transitions. With only the radiative loss of a perfect absorber with that gap, a film's efficiency would be 5.1%.", "Spin–orbit coupling, which is left out, narrows the least direct gap by 0.08 eV, and may move the onsets by as much.", "The remaining notes are on the crystal's structure and ground state.", "In our tests on crystals of molecules, so narrow a gap in r²SCAN+rVV10 was typically 25 to 40% narrower than HSE06's."]}, "run_times": {"this_property": ["HSE06 single point with band energies (46 atoms, 18 k-points, bands at 8 k-points): 32 s on 32 vCPUs (Intel Xeon).", "r²SCAN+rVV10 single point with independent-particle optics (46 atoms, 36 k-points, 18-point k-mesh for the optics, 230 bands, k·p interpolation between the k-points): 53 s on 16 vCPUs (Intel Xeon).", "r²SCAN+rVV10 single point with independent-particle optics (46 atoms, 36 k-points, 1 k-point for the optics, 75 empty bands): 30 s on 16 vCPUs (Intel Xeon).", "Together these used 39 vCPU-minutes."]}}